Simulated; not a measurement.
{"formula": "Mg3RhPt2In3", "space_group": "P-62m", "property": "optical response and colour of a metal", "method": {"name": "r²SCAN", "program": "dft", "known_error": "In our tests on 21 metals, its reflectance near 633 nm missed the measured one by 4 percentage points in the median, but by 19 to 28 in copper, TiN and AuAl₂, and in an earlier test by 38 in VN."}, "notes": ["The spectrum is that of independent particles, without local fields or spin–orbit coupling. The free electrons' damping isn't calculated, but taken as 0.1 eV. The transitions between bands are smeared by 0.1 eV, and their lifetimes, which would smooth peaks and dips, are left out.", "A reflectance is a flat surface's at normal incidence, and the colour is that of its mirror reflection in daylight. They and ε are means over polarisations. The film is free-standing and has that mean ε, and the sunlight is AM1.5G. The sphere is far smaller than the wavelength, and a value for a range is a mean over photon energy.", "The lowest plasmon is taken as the first energy at which ε₁ rises through zero with an ε₂ under 2, or under 5 if that zero is sharp. The strongest peak of energy loss can lie far higher. Over 8 eV ε₁ often grazes zero, so the plasmon can be many eV wide, and another zero could have counted. Its energy hasn't been tested against measurement."], "values": {"unscreened_plasma_energy_of_free_electrons_eV": 4.81, "least_unscreened_plasma_energy_over_polarisations_eV": 4.1, "polarisation_of_plasmon_and_onset": "across c", "lowest_plasmon_eV": 12.82, "interband_onset_eV": null, "reflectance_percent": {"450 nm": 60, "550 nm": 64, "633 nm": 70, "650 nm": 71}, "permittivity_at_633_nm": {"ε1": -13, "ε2": 15}, "interband_ε2": {"0.5 eV": 89, "0.75 eV": 44, "1 eV": 35, "1.25 eV": 35, "1.5 eV": 27, "2 eV": 13, "3 eV": 7.7, "5 eV": 5.7}, "plasmonic_quality_−ε1/ε2_at_633_nm": 0.9, "colour_CIELAB": {"L*": 84, "a*": 3, "b*": 4, "C*": 5}, "sunlight_absorbed_by_an_opaque_piece_percent": 31, "daylight_through_a_10_nm_film_percent": 30, "width_of_hyperbolic_range_eV": 0.0, "absorption_of_a_small_sphere_in_water_um2_per_um3": {"400 to 700 nm": 22, "700 to 1350 nm": 3.8}, "mean_interband_ε2_from_800_to_2500_nm": 41}, "structure": {"cell": {"a": 7.491, "c": 3.445}, "sites": [["Mg", "3f", 0.3921, 0, 0], ["Rh", "1a", 0, 0, 0], ["Pt", "2d", "1/3", "2/3", 0.5], ["In", "3g", 0.7252, 0, 0.5]], "relaxed_in": "r²SCAN", "starting_structure": "a calculated one from the Alexandria database"}, "ground_state": {"method": "r²SCAN", "program": "dft", "energy_above_hull_meV_per_atom": 55, "magnetic_order": "none"}, "notes_on_the_results": {"notes": ["The free electrons' plasma energy is 4.81 eV (5.1 across c and 4.1 along c). The plasmon is given for light polarised across c, where the crystal conducts best. That polarisation's ε₁ first rises through zero at 3.30 eV, but with an ε₂ of 6.5 that is too damped to count as a plasmon. The lowest zero that is sharp, or has little loss, is the plasmon at 12.82 eV. By axis, the lowest plasmons are: none under 8 eV (a zero at 3.30 eV is too damped) across c and 6.81 eV along c.", "Up to 8 eV, the mean ε₂ of the transitions between bands has local peaks of 10 at 3.7 eV and 4.6 at 7.1 eV. For light polarised across c, the ε₂ of the transitions between bands is already over 1 at 0.3 eV, the lowest energy that is looked at, so no onset is given. A clear window, in which it stays under 1 just above the plasmon, is looked for only where the plasmon lies under 5 eV.", "At 633 nm, by axis, ε is −16 + 14i across c and −8.0 + 16i along c. Depending on the polarisation, it reflects 75% across c and 62% along c, a contrast of 13 points.", "Between 0.5 and 5 eV, a small sphere of it in water absorbs with its most prominent peak at 3.16 eV, where its cross-section for each volume is 48 μm² per μm³ and ε is −2.1 + 6.0i for the polarisation that absorbs most. By 5 eV that cross-section has risen further, to 90. The sphere's plasmon needs ε₁ near −3.5 and a small ε₂.", "From 3.30 eV to 3.58 eV, ε₁ is negative for one polarisation and positive for another, and that is the widest of several such stretches. But to count as hyperbolic it has to be larger in size than ε₂ in both, and no such range is 0.05 eV wide. Within that stretch it comes nearest at 3.40 eV, where ε is 1.0 + 8.0i across c and −3.8 + 7.9i along c."]}, "run_times": {"this_property": ["r²SCAN single point with independent-particle optics (9 atoms, 468 k-points, 127 bands, k·p interpolation between the k-points): 98 s on 4 vCPUs (AMD EPYC)."]}}